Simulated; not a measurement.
{"series": "P in place of Al at the dislocations of AlP", "what_changes": "the dislocation", "about": "These values are gathered from the members' own records, and the series may have further members that aren't given here. A pair of members is compared in the methods that have both. The methods disagree on it if two put it in opposite orders, each by more than any stated margin, and it's otherwise too close to tell if one is within that margin. Signs are counted likewise. A percentage is null where the mean size is within the margin. Agreement between methods doesn't show that they're right.", "quantities": [{"quantity": "the binding energy at the best place found, with the Fermi level at mid-gap unless a note says otherwise, in eV (positive for attraction)", "methods_and_checks": ["Plane-wave PAW DFT, on periodic arrays of dislocations 1 to 4 nm apart. r²SCAN relaxed the structures, and the other methods are single points. This kind of calculation missed its small check against measurements. In Si, r²SCAN binds neutral O 44% and neutral B 90% more strongly than measured, and neutral Au 53% more weakly, though measurements average over sites. A weaker check of sites, mostly against images of nitride alloys, passed with 9 of 10: in eight cases in GaN, AlN and diamond (four from one experiment) r²SCAN puts the solute on the observed side of the core, as its size alone would, and in GaN it picks the dislocation that gathers more Al, but not the one that gathers more Mg. Binding energies in other hosts, and the charge levels, are unchecked."], "members": [{"member": "30° Shockley partial (Al core)", "note": "Its charge is +2 at the core and +2 in the perfect crystal. Its Fermi level is 55% of the way up the gap. In HSE06 the clean cell would itself take up charge at that Fermi level, so the neutral line isn't the true reference there. Its record lists other doubts.", "r²SCAN": 2.45, "HSE06": 2.42, "dielectric-dependent r²SCAN hybrid": 2.53}, {"member": "30° Shockley partial (P core)", "note": "Its charge is 0 at the core and +2 in the perfect crystal. In r²SCAN the clean cell would itself take up charge at that Fermi level, so the neutral line isn't the true reference there.", "r²SCAN": 0.7, "HSE06": 0.47, "dielectric-dependent r²SCAN hybrid": 0.57}], "agreement": {"margin": 0.03, "all methods": {"on_each_member's_sign": {"agree": 2, "disagree": 0}, "on_each_pair's_order": {"agree": 1, "disagree": 0}}, "HSE06 against r²SCAN": {"on_each_member's_sign": {"agree": 2, "disagree": 0}, "on_each_pair's_order": {"agree": 1, "disagree": 0}, "mean_difference": -0.13, "mean_absolute_difference_as_percent_of_the_mean_size": 8.3, "mean_absolute_difference_in_changes_between_members_as_percent_of_their_mean_size": 11.4}, "dielectric-dependent r²SCAN hybrid against r²SCAN": {"on_each_member's_sign": {"agree": 2, "disagree": 0}, "on_each_pair's_order": {"agree": 1, "disagree": 0}, "mean_difference": -0.025, "mean_absolute_difference_as_percent_of_the_mean_size": 6.7, "mean_absolute_difference_in_changes_between_members_as_percent_of_their_mean_size": 12.0}}}]}